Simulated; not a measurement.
{"formula": "Y2Ru2Sn", "space_group": "Immm", "property": "Mössbauer parameters", "of": {"nucleus": "99Ru"}, "method": {"name": "r²SCAN", "program": "dft", "known_error": "In our tests its isomer shifts missed 11 measured ones by 0.06 mm/s on average, of a range of 1.9."}, "notes": ["The parameters are for atoms at rest. Velocities are for the γ ray of 89.4 keV. The coupling is eQVzz, for the excited level's tabulated quadrupole moment Q of +231 mb (Stone, IAEA, INDC(NDS)-0833, 2021).", "The isomer shift is against Ru metal, from the density at the nucleus by a straight line that is fitted to the measured shifts of 11 sites. Four of those are complex ions, which we calculated in salts of our own choice. We haven't compared this nucleus's calculated couplings with measured ones.", "Spin–orbit coupling is left out, which can move the gradients at and beside Sn. In our tests it moved some heavy elements' by next to nothing, and Bi's in Bi₂Se₃ by over half."], "caution": "Some of these results are doubtful; see the notes after them.", "values": {"sites": {"Ru": {"isomer_shift_mm_per_s": 0.04, "quadrupole_coupling_mm_per_s": 0.1, "Vzz_1e21_V_per_m2": 1.35, "asymmetry": 0.63, "Vzz_axis": "along a"}}}, "structure": {"cell": {"a": 4.367, "b": 5.761, "c": 8.534}, "sites": [["Y", "4i", 0, 0, 0.2913], ["Ru", "4g", 0, 0.2925, 0], ["Sn", "2b", 0, 0.5, 0.5]], "relaxed_in": "r²SCAN", "starting_structure": "a calculated one from the Alexandria database"}, "ground_state": {"method": "r²SCAN", "program": "dft", "energy_above_hull_meV_per_atom": 46, "magnetic_order": "none"}, "notes_on_the_results": {"notes": ["At Ru, a coarser mesh of k-points changes the quadrupole coupling by 0.01 mm/s.", "By Löwdin's projections, Ru's d orbitals hold 7.51 electrons, and dxy + dx²−y² − (dxz + dyz)/2 − dz² is +0.07, with z along the axis of Vzz. These counts move charge from anions to cations, so they compare only between sites with like neighbours, and to about 0.03 electron. A positive imbalance makes Vzz more positive, but uneven p orbitals, which aren't counted, often outweigh it."]}, "run_times": {"this_property": ["r²SCAN single point with electric field gradients (5 atoms, 4,000 k-points): 16 s on 16 vCPUs (Intel Xeon).", "r²SCAN single point with electric field gradients (5 atoms, 1,728 k-points): 22 s on 4 vCPUs (AMD EPYC).", "r²SCAN single point (5 atoms, 864 k-points): 17 s on 4 vCPUs (AMD EPYC).", "Together these used 6.9 vCPU-minutes."]}}